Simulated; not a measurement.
{"formula": "Ca6CuIn3", "space_group": "P2_1/m", "property": "electric field gradients and quadrupole couplings", "method": {"name": "r²SCAN", "program": "dft", "known_error": "In our tests on 74 crystals, 83 quadrupole couplings of various elements lay typically 10% from the measured ones, and within 25% four times in five, though small ones can be far off."}, "notes": ["The gradients are for atoms at rest. Vzz is the tensor's principal value of largest size. A coupling is the size of eQVzz/h, for the isotope's tabulated quadrupole moment Q (Stone, IAEA, INDC(NDS)-0833, 2021). A site's number counts its element's sites in the structure's order.", "Spin–orbit coupling is left out, which can move the gradients at and beside In. In our tests it moved some heavy elements' by next to nothing, and Bi's in Bi₂Se₃ by over half."], "caution": "Some of these results are doubtful; see the notes after them.", "structure": {"cell": {"a": 9.41, "b": 5.358, "c": 12.385, "beta": 112.03}, "sites": [["Ca", "2e", 0.0219, 0.25, 0.4201], ["Ca", "2e", 0.265, 0.25, 0.0012], ["Ca", "2e", 0.3669, 0.25, 0.3601], ["Ca", "2e", 0.382, 0.25, 0.6516], ["Ca", "2e", 0.6528, 0.25, 0.1687], ["Ca", "2e", 0.8216, 0.25, 0.8428], ["Cu", "2e", 0.5438, 0.25, 0.91], ["In", "2e", 0.0775, 0.25, 0.7233], ["In", "2e", 0.737, 0.25, 0.526], ["In", "2e", 0.9773, 0.25, 0.1338]], "relaxed_in": "r²SCAN", "starting_structure": "a calculated one from the Alexandria database"}, "values": {"sites": {"Ca1": {"Vzz_1e21_V_per_m2": 0.53, "asymmetry": 0.53, "isotope": "43Ca", "quadrupole_coupling_size_MHz": 0.523, "highest_NQR_line_MHz": 0.109}, "Ca2": {"Vzz_1e21_V_per_m2": 0.47, "asymmetry": 0.53, "isotope": "43Ca", "quadrupole_coupling_size_MHz": 0.467, "highest_NQR_line_MHz": 0.097}, "Ca3": {"Vzz_1e21_V_per_m2": -0.23, "asymmetry": 0.89, "isotope": "43Ca", "quadrupole_coupling_size_MHz": 0.224, "highest_NQR_line_MHz": 0.044}, "Ca4": {"Vzz_1e21_V_per_m2": -1.51, "asymmetry": 0.2, "isotope": "43Ca", "quadrupole_coupling_size_MHz": 1.49, "highest_NQR_line_MHz": 0.318}, "Ca5": {"Vzz_1e21_V_per_m2": -0.9, "asymmetry": 0.45, "isotope": "43Ca", "quadrupole_coupling_size_MHz": 0.891, "highest_NQR_line_MHz": 0.187}, "Ca6": {"Vzz_1e21_V_per_m2": -1.62, "asymmetry": 0.41, "isotope": "43Ca", "quadrupole_coupling_size_MHz": 1.6, "highest_NQR_line_MHz": 0.337}, "Cu": {"Vzz_1e21_V_per_m2": 1.79, "asymmetry": 0.13, "Vzz_axis": "at 38° to its shortest bond (to Ca)", "isotope": "63Cu", "quadrupole_coupling_size_MHz": 9.51, "highest_NQR_line_MHz": 4.77}, "In1": {"Vzz_1e21_V_per_m2": -4.95, "asymmetry": 0.39, "isotope": "115In", "quadrupole_coupling_size_MHz": 92.4, "highest_NQR_line_MHz": 15.2}, "In2": {"Vzz_1e21_V_per_m2": -12.6, "asymmetry": 0.45, "isotope": "115In", "quadrupole_coupling_size_MHz": 235, "highest_NQR_line_MHz": 38.5}, "In3": {"Vzz_1e21_V_per_m2": -9.05, "asymmetry": 0.47, "isotope": "115In", "quadrupole_coupling_size_MHz": 169, "highest_NQR_line_MHz": 27.7}}}, "ground_state": {"method": "r²SCAN", "program": "dft", "energy_above_hull_meV_per_atom": 65, "magnetic_order": "none"}, "notes_on_the_results": {"notes": ["By Löwdin's projections, Cu's d orbitals hold 9.78 electrons, and dxy + dx²−y² − (dxz + dyz)/2 − dz² is −0.01, with z along the axis of Vzz. These counts move charge from anions to cations, so they compare only between sites with like neighbours, and to about 0.03 electron. A positive imbalance makes Vzz more positive, but uneven p orbitals, which aren't counted, often outweigh it.", "At Ca1, Ca2, Ca3, Ca4, Ca5, Ca6, In1, In2 and In3, a coarser mesh of k-points may change the gradient by up to a quarter, or by 0.04 × 10²¹ V/m² where it is small.", "Where the asymmetry is near 1, Vzz's sign and axis say little."]}, "run_times": {"this_property": ["r²SCAN single point with electric field gradients, 2 runs (20 atoms): 29 s (180 k-points) and 30 s (324 k-points) on 16 vCPUs.", "r²SCAN single point (20 atoms, 180 k-points): 48 s on 16 vCPUs (Intel Xeon).", "Together these used 29 vCPU-minutes."]}}